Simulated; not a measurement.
{"formula": "TlH2PO3Se", "space_group": "Cm", "property": "spin–orbit splittings at the band edges", "method": {"name": "r²SCAN with spin–orbit coupling", "program": "dft", "known_error": "In our tests on 11 semiconductors with no atom heavier than tellurium, r²SCAN's split-off energies were typically 5% under the measured ones (in Carrier and Wei, arXiv:cond-mat/0403409), while its gaps are usually too narrow, and its spin splittings have had only one test against measurement (Sakano et al., arXiv:1205.3005)."}, "notes": ["The bands, and so the gap, were made self-consistent with spin–orbit coupling, with no atom moved.", "Coordinates of k are in the reciprocal axes of the conventional cell.", "The remaining notes are on the crystal's structure and ground state.", "The gap in r²SCAN is typically 20 to 30% too narrow, by our tests.", "With spin–orbit coupling a gap in r²SCAN is usually too narrow, so it needn't be nearer the real one than the gap without."], "structure": {"cell": {"a": 6.543, "b": 6.445, "c": 6.258, "beta": 106.92}, "sites": [["Tl", "2a", 0, 0, 0], ["H", "4b", 0.1498, 0.1948, 0.5536], ["P", "2a", 0.4803, 0, 0.4812], ["O", "2a", 0.244, 0, 0.47], ["O", "4b", 0.0876, 0.3085, 0.6271], ["Se", "2a", 0.5354, 0, 0.1582]], "relaxed_in": "r²SCAN", "starting_structure": "a calculated one from the Open Quantum Materials Database"}, "values": {"r²SCAN_gap_without_the_coupling_eV": 3.5, "r²SCAN_gap_with_the_coupling_eV": 3.19, "valence_top_at": "near k = (0.42, 0.46, −0.06)", "conduction_bottom_at": "near k = (0.46, 0.52, 0.01)", "valence_spin_splitting_meV": 43, "valence_spin_splitting_coefficient_α_eV_Å": 0.33, "conduction_spin_splitting_meV": 50, "conduction_spin_splitting_coefficient_α_eV_Å": 0.55}, "ground_state": {"method": "r²SCAN", "program": "dft", "energy_above_hull_meV_per_atom": 12, "magnetic_order": "none"}, "notes_on_the_results": {"notes": ["Without the coupling, neither edge is a threefold level that lies clear of the other bands, so no split-off energy is given.", "Spins at the valence edge: the band's two branches lie 43 meV apart. The edge lies 0.127 Å⁻¹ from the zone-boundary point k = (0.5, 0.5, 0), where time reversal makes them meet, and 7.8 meV higher than the band there. Near that point they part by 2αk, with a linear coefficient α of 0.33 eV Å along [1 3 0], 0.15 roughly along [3 −1 −1], and next to nothing at right angles to both. The edge's offset is partly in a direction with less splitting, and parts the levels only as 0.067 Å⁻¹ would at the largest α. The spins mix Rashba's pattern with Dresselhaus's. Their component along any one axis makes up at most 83% of their squared length, with each direction of k weighted by its splitting squared. Rashba's pattern makes up 76% of the spins' squared length, with the same weights.", "Spins at the conduction edge: the band's two branches lie 50 meV apart. The edge lies 0.045 Å⁻¹ from the zone-boundary point k = (0.5, 0.5, 0), where time reversal makes them meet, and 9.6 meV lower than the band there. Near that point they part by 2αk, with a linear coefficient α of 0.55 eV Å roughly along [3 −2 0], 0.37 roughly along [2 3 −2], and next to nothing at right angles to both. The spins mix Rashba's pattern with Dresselhaus's. Their component along any one axis makes up at most 67% of their squared length, with each direction of k weighted by its splitting squared. The points that are equivalent to it, or nearly, have other axes, and over them all the share is 59%. Rashba's pattern makes up 36% of the spins' squared length, with the same weights."]}, "run_times": {"this_property": ["r²SCAN+SOC single point with band energies (8 atoms, 75 k-points, with a search for the band edges over many further k-points): 13 s on 16 vCPUs (Intel Xeon)."]}}